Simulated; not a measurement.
{"formula": "Li2SnI6", "space_group": "P-31m", "property": "relaxed structure and formation energy", "method": {"name": "r²SCAN+rVV10", "program": "dft", "known_error": "On layered crystals in our tests, it missed measured formation enthalpies by 0.08 eV per atom and volumes by 1.9% on average. Its competing phases and elements may have used any of our builds. Put on one zero, their energies agreed within 0.13 meV per atom in nine of ten, but about one magnetic run in fifty ended in another state."}, "notes": ["A learned potential took the relaxation's first steps, and DFT finished it. No distortion of lower symmetry was looked for, except any that an order of spins or orbitals brings, so the crystal may be unstable against one.", "The values with spin–orbit coupling rest on a further run, with no atom moved. All the others leave it out.", "The hull is built from a list of measured and predicted phases of these elements, in the same method. Most of those were relaxed by a learned potential and then loosely by DFT, which in a few left the potential's cell as it was.", "The formation energy is relative to bcc Li, grey Sn and solid I₂.", "With spin–orbit coupling a gap in r²SCAN+rVV10 is usually too narrow, so it needn't be nearer the real one than the gap without."], "caution": "Some of these results are doubtful; see the notes after them.", "structure": {"cell": {"a": 7.207, "c": 6.916}, "sites": [["Li", "2c", "1/3", "2/3", 0], ["Sn", "1a", 0, 0, 0], ["I", "6k", 0.3259, 0, 0.2422]], "relaxed_in": "r²SCAN+rVV10", "before_relaxation": {"source": "a calculated one, made by putting other elements into a structure from the Materials Project or the Crystallography Open Database and relaxing it with the learned potential PET-OMat", "space_group": "P-31m", "cell": {"a": 7.354, "c": 7.656}, "sites": [["Li", "2c", "1/3", "2/3", 0], ["Sn", "1a", 0, 0, 0], ["I", "6k", 0.3238, 0, 0.2189]]}}, "values": {"formation_energy_eV_per_atom": -0.824, "energy_above_hull_meV_per_atom": 7, "cohesive_energy_eV_per_atom": 2.54, "band_gap_eV": 0.9, "gap_is_direct": false, "least_direct_gap_eV": 1.01, "density_g_per_cm3": 4.77, "volume_Å3_per_atom": 34.57, "magnetic_order": "none", "formation_energy_with_spin_orbit_eV_per_atom": -0.817, "band_gap_with_spin_orbit_eV": 0.7, "least_direct_gap_with_spin_orbit_eV": 0.75, "dimensions_of_bonding": 2, "is_polar": false, "nearest_neighbours_Å": {"Sn–I": 2.88, "Li–I": 2.95}, "neighbours": {"Li": "6 I at 2.95 Å [LiI₆ octahedron]", "Sn": "6 I at 2.88 Å [SnI₆ octahedron]", "I": "1 Sn at 2.88 Å and 2 Li at 2.95 Å"}, "lowest_mixture_of_other_formulas": [{"formula": "SnI4", "space_group": "Pa-3", "share_of_atoms": 0.556, "formation_energy_eV_per_atom": -0.404, "structure_is_from": "the Materials Project"}, {"formula": "LiI", "space_group": "Fm-3m", "share_of_atoms": 0.444, "formation_energy_eV_per_atom": -1.365, "structure_is_from": "the Materials Project"}], "energy_above_that_mixture_meV_per_atom": 7}, "notes_on_the_results": {"notes": ["Through its 6 I, Li shares edges with 3 Li and 3 Sn. Through its 6 I, Sn shares edges with 6 Li.", "The strongest bonds, judged by their lengths, form layers, and the shortest contact between those is I–I at 4.27 Å.", "Another structure of this formula, one built by analogy in space group Fm-3m, lies 280 meV per atom above the crystal.", "No moments survive from a start with parallel spins.", "The band gap is indirect, from a point near k = (0.12, 0.12, 0.11) to a point near k = (0.67, −0.33, 0.31). The least direct gap lies at Γ. Here k is in the reciprocal axes of the conventional cell.", "At its size, the gap in r²SCAN+rVV10 is typically 20 to 40% too narrow, by our tests, and can be under half the real one."]}, "run_times": {"relaxation_and_ground_state": ["r²SCAN+rVV10 single point (9 atoms, 4×4×4 k-mesh, spin-polarised): 7 s on 16 vCPUs (AMD EPYC).", "r²SCAN+rVV10 single point (9 atoms, 3×3×3 k-mesh): 8 s on 4 vCPUs (Intel Xeon Platinum 8488C).", "r²SCAN+rVV10 relaxation, 2 runs (9 atoms): 11 s (4×4×4 k-mesh, 6 steps) and 11 s (150 k-points, 2 steps) on 4 vCPUs.", "r²SCAN+rVV10 single point with band energies, 2 runs (9 atoms, 4×4×4 k-mesh): 7 s (bands at 34 k-points) and 9 s (bands at 27 k-points) on 4 vCPUs (AMD EPYC).", "r²SCAN+rVV10 single point with band energies (9 atoms, 4×4×4 k-mesh, bands at 12 k-points): 4 s on 16 vCPUs (AMD EPYC).", "r²SCAN+rVV10+SOC single point with band energies (9 atoms, 3×3×3 k-mesh, bands at 10 k-points): 22 s on 4 vCPUs (Intel Xeon 6975P-C).", "r²SCAN+rVV10+SOC single point with band energies (9 atoms, 3×3×3 k-mesh, with a search for the band edges over many further k-points): 14 s on 16 vCPUs (AMD EPYC).", "Together these used 11 vCPU-minutes."]}}